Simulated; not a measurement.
{"formula": "EuBiW2O9", "space_group": "Pnma", "property": "relaxed structure and ground state", "method": {"name": "PBE", "program": "dft", "in_general": "The crystal is relaxed with density functional theory in a plane-wave PAW code, using PBE, a GGA functional, with spin. DFT starts from a learned potential's guess (PET-MAD or PET-OMat) where that lies near the starting structure, and from the starting structure too where the guess goes far. A few collinear magnetic orders are tried wherever a moment survives, and the relaxation keeps the starting symmetry unless such an order lowers it. All this is at 0 K, for perfectly ordered crystals, without zero-point energy, spin–orbit coupling, a Hubbard U or long-range dispersion forces.", "caveats": ["The ground state's runs didn't search the filling of the open d or f shell, so a state of lower energy, perhaps with a gap, may have been missed."]}, "caution": "Some of these results are doubtful; see the notes after them.", "structure": {"cell": {"a": 32.993, "b": 5.738, "c": 4.009}, "sites": [["Eu", "4c", 0.1678, 0.25, 0.233], ["Bi", "4c", 0.0259, 0.25, 0.7901], ["W", "4c", 0.2939, 0.25, 0.2969], ["W", "4c", 0.4207, 0.25, 0.7903], ["O", "4c", 0.2406, 0.25, 0.2272], ["O", "4c", 0.2977, 0.25, 0.744], ["O", "4c", 0.4268, 0.25, 0.239], ["O", "8d", 0.0293, 0.5216, 0.2343], ["O", "8d", 0.1123, 0.5055, 0.2348], ["O", "8d", 0.1792, 0.0239, 0.7298]], "relaxed_in": "PBE", "starting_structure": "a measured one from the Crystallography Open Database", "before_relaxation": {"space_group": "Pnma", "cell": {"a": 32.295, "b": 5.652, "c": 3.985}, "sites": [["Eu", "4c", 0.1667, 0.25, 0.2364], ["Bi", "4c", 0.0276, 0.25, 0.794], ["W", "4c", 0.294, 0.25, 0.3002], ["W", "4c", 0.422, 0.25, 0.7976], ["O", "4c", 0.2414, 0.25, 0.226], ["O", "4c", 0.2984, 0.25, 0.742], ["O", "4c", 0.4269, 0.25, 0.243], ["O", "8d", 0.0281, 0.5237, 0.2357], ["O", "8d", 0.1114, 0.5047, 0.2329], ["O", "8d", 0.1788, 0.0254, 0.7294]]}}, "values": {"volume_Å3_per_atom": 14.6, "density_g_per_cm3": 7.64, "formation_energy_eV_per_atom": -2.191, "band_gap_eV": 0.0, "magnetic_order": "ferromagnetic", "net_spin_moment_μB_per_formula_unit": 6.02, "largest_atomic_spin_moment_μB": 5.99}, "measured": ["The calculation began from the structure of COD 7016236 (Li et al., Dalton Transactions, 2011, doi:10.1039/c1dt10460h)."], "notes_on_the_results": {"notes": ["Relaxed EuBiW₂O₉: space group Pnma, 52 atoms in the primitive cell, 14.60 Å³ per atom, 7.64 g/cm³", "Neighbours: Eu has 7 O at 2.34 to 2.43 Å [2 more O at 3.09 Å]. Bi has 6 O (2 at 2.24, 2 at 2.37 and 2 at 2.72 Å). W1 has 5 O (4 at 1.78 to 1.83 and 1 at 2.22 Å) [WO₅ trigonal bipyramid]. W2 has 6 O (3 at 1.79 to 1.81 and 3 at 2.12 to 2.22 Å) [WO₆ octahedron, uneven bonds, angles 76 to 103°]. O1 and O5 have 1 W at 1.78 to 1.79 Å and 1 Eu at 2.34 to 2.40 Å. O2 and O3 have 2 W (1 at 1.80 to 1.81 and 1 at 2.22 Å) (168 to 173° apart). O4 has 1 W at 2.12 Å and 3 Bi (1 at 2.24, 1 at 2.37 and 1 at 2.72 Å). O6 has 1 W at 1.83 Å and 2 Eu at 2.41 and 2.43 Å. The shortest Bi–W distance is 3.48 Å, Eu–W 3.59 Å and Bi–Bi 3.74 Å.", "DFT ends in this structure both from the starting structure and from a learned potential's guess.", "Formation energy: −2.191 eV per atom, from bcc Eu (space group Im-3m, antiferromagnetic in PBE), rhombohedral Bi (space group R-3m), bcc W (space group Im-3m) and O₂ molecules.", "A moment of about 6 μB marks Eu as trivalent, or nearly so. The real trivalent ion has no moment in its ground state, since its orbital moment, which is left out here, cancels its spin. PBE also puts its one empty majority-spin 4f level at or just above the Fermi level, which closes any real gap or makes it far too narrow.", "Magnetism: undecided, since the lowest states are too close to rank with confidence. One has opposed spins and no net moment, and the results here are for another, which is ferromagnetic, with a net moment of 6.02 μB per formula unit (μ₀M = 0.369 T). The moments within atomic spheres, whose radii are about 0.4 of each atom's shortest bond and so grow with it, are Eu 5.99, O6 −0.04 μB.", "This is the lowest state found from 13 collinear starts. On the structure relaxed from parallel spins, rougher runs with fewer k-points give the states these energies in meV per Eu, by the share of Eu–Eu pairs that are opposed: parallel, 0; none at 4.01 Å, none at 5.74 Å, none at 6.46 Å and all at 11.59 Å, +0.2; none at 4.01 Å, none at 5.74 Å, all at 6.46 Å and none at 11.59 Å, +0.9; none at 4.01 Å, none at 5.74 Å, all at 6.46 Å and all at 11.59 Å, +1.1; all at 4.01 Å, all at 5.74 Å, half at 6.46 Å and half at 11.59 Å, +4.6. With the full k-points, and relaxed only where that promised a gain, the best other state lies 0.2 meV per Eu higher. The list leaves out further states, from +2.2 up.", "Band gap (PBE): none, or under 0.05 eV. Its Fermi level lies about 0.2 eV below a gap of about 2.7 eV, with 4 holes between them for every 52 atoms. The density of states at the Fermi level, averaged over about 0.1 eV, is 0.48 per eV per atom. Its spin polarisation is 81%, in favour of the majority spin. It is on the verge of being a half-metal, and isn't counted as one: the minority spin has a gap of 3.01 eV, with the Fermi level within 0.05 eV of its lower edge. But PBE puts europium's filled 4f states too high, which often closes a gap, and makes what is said of the two spins unreliable. The electrons here nearly fill whole bands, so the real crystal may well be a semiconductor."], "on_the_method": {"caveats": ["A moment of about 6 μB marks Eu as trivalent, or nearly so. The real trivalent ion has no moment in its ground state, since its orbital moment, which is left out here, cancels its spin. PBE also puts its one empty majority-spin 4f level at or just above the Fermi level, which closes any real gap or makes it far too narrow.", "The density of states at the Fermi level, averaged over about 0.1 eV, is 0.48 per eV per atom. Its spin polarisation is 81%, in favour of the majority spin. It is on the verge of being a half-metal, and isn't counted as one: the minority spin has a gap of 3.01 eV, with the Fermi level within 0.05 eV of its lower edge. But PBE puts europium's filled 4f states too high, which often closes a gap, and makes what is said of the two spins unreliable."]}}, "run_times": {"this_calculation": ["The learned potential PET-OMat, first guess at the structure, which DFT may not use (52 atoms): 15 s on 4 vCPUs (AMD EPYC).", "PBE single point, 19 runs (spin-polarised): from 17 s (52 atoms, 35 k-points, light settings) to 3.2 min (52 atoms, 144 k-points) on 16 vCPUs, summing to 16 min.", "PBE single point (104 atoms, 72 k-points, spin-polarised): 4.8 min on 32 vCPUs (AMD EPYC).", "PBE relaxation, 2 runs (52 atoms, spin-polarised): 71 s (35 k-points, 7 steps) and 1.9 min (60 k-points, 8 steps) on 16 vCPUs (AMD EPYC).", "PBE single point with band energies, 3 runs (52 atoms, 144 k-points, spin-polarised): from 81 s (bands at 17 k-points) to 2.8 min (bands at 34 k-points) on 16 vCPUs, summing to 6.5 min.", "Together these used 9.5 vCPU-hours."]}}